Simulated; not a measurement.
{"material": "amorphous Sb₁₇Ga₁₅S₆₈", "family": "chalcogenide glasses", "design": {"Ge": 0, "As": 0, "Sb": 17, "Si": 0, "Ga": 15, "chalcogens": {"S": 100}}, "nominal_atomic_percent": {"Sb": 17, "Ga": 15, "S": 68.0}, "method": "One small cell of this glass, which a learned potential quenched from the melt. r²SCAN-D3 in the DFT code relaxed the atoms without spin, in a cell whose volume the potential had set, and HSE06 was run on the result. A gap lies between a cell's highest filled and lowest empty levels at Γ. The gap without tail states leaves about four orbitals per hundred atoms out of each band. The formation energy is from the elements' crystals, with no correction. The quench is many orders of magnitude faster than any real melt's, and the glass has no hydrogen or pores, so a deposited film may be denser or lighter. This composition may crystallise or unmix when it is really melted. In tests r²SCAN-D3 lowered the potential's resting cells by 20 to 75 meV/atom, so the potential's structures are approximate. No glass with Sb and without Ge was compared with measurements. In such selenides this potential has given Sb four Se at 2.72 Å, where measured Ge–Ga–Sb–Se glasses have three at 2.58 Å, so this network may be its artefact.", "check_against_measurements": "None of these values has been checked against measurements.", "atoms_in_the_cell": {"Ga": 12, "S": 55, "Sb": 14}, "shows_crystalline_order": false, "formation_energy_ev_per_atom": -0.306, "relaxation": {"converged": true, "steps": 33, "energy_change_ev": -3.909, "largest_force_left_ev_per_angstrom": 0.051}, "structure_from_the_learned_potential": {"cubic_cell_side_angstrom": 12.731, "positions_angstrom": {"Ga": [[0.054, 4.174, 8.489], [8.367, 2.886, 10.459], [12.132, 5.431, 11.793], [0.344, 10.57, 7.061], [1.288, 3.393, 3.828], [0.822, 6.776, 6.107], [11.651, 9.146, 4.005], [10.096, 3.162, 0.709], [10.609, 10.057, 8.738], [11.0, 2.431, 5.472], [8.338, 0.464, 0.384], [1.805, 1.461, 6.848]], "S": [[0.121, 9.475, 9.07], [6.236, 6.987, 7.241], [1.661, 5.852, 12.063], [3.996, 6.975, 10.042], [12.121, 2.189, 3.571], [6.063, 1.255, 7.909], [9.664, 11.204, 10.454], [7.504, 11.155, 0.913], [1.927, 10.709, 2.378], [10.322, 7.659, 5.09], [5.696, 10.935, 9.329], [2.807, 2.061, 8.845], [10.984, 11.301, 6.862], [7.06, 1.119, 11.243], [2.302, 4.036, 8.981], [5.461, 4.012, 0.245], [1.343, 1.126, 12.162], [9.605, 1.72, 8.985], [2.812, 10.537, 11.491], [6.492, 3.916, 5.423], [12.141, 10.721, 12.585], [9.268, 0.981, 5.572], [9.252, 8.328, 8.178], [12.169, 6.186, 7.723], [2.887, 2.615, 5.242], [11.022, 11.256, 3.496], [7.345, 4.335, 8.934], [1.997, 6.891, 10.347], [3.075, 6.439, 6.319], [11.808, 7.97, 2.03], [4.258, 9.729, 5.156], [11.921, 4.437, 1.119], [2.147, 11.949, 6.827], [5.41, 0.171, 4.548], [11.206, 7.484, 11.436], [8.571, 6.322, 1.923], [7.566, 10.971, 6.565], [3.584, 6.781, 2.555], [0.851, 9.033, 5.342], [2.258, 3.596, 1.774], [11.643, 3.799, 10.373], [7.595, 8.128, 11.448], [8.094, 8.229, 2.248], [10.464, 1.058, 0.005], [7.535, 1.614, 2.261], [0.623, 5.651, 4.113], [8.746, 4.344, 12.053], [5.143, 5.727, 3.173], [4.378, 0.655, 1.453], [5.924, 9.336, 4.104], [8.816, 3.151, 2.634], [9.952, 4.321, 6.081], [4.185, 3.396, 11.539], [12.387, 2.104, 7.348], [4.152, 8.078, 1.078]], "Sb": [[12.697, 12.104, 1.861], [1.851, 9.085, 0.53], [8.156, 2.764, 6.929], [7.727, 12.417, 9.138], [9.229, 6.85, 10.143], [3.797, 0.935, 11.848], [10.85, 6.064, 3.242], [7.308, 11.48, 4.123], [4.521, 3.052, 2.382], [5.193, 11.755, 6.859], [5.257, 4.722, 7.364], [9.071, 9.397, 0.211], [0.797, 11.758, 10.799], [4.145, 8.161, 7.691]]}}, "structure_relaxed_by_dft": {"cubic_cell_side_angstrom": 12.731, "positions_angstrom": {"Ga": [[0.108, 3.89, 8.627], [7.987, 2.992, 10.599], [12.145, 5.463, 11.63], [0.288, 10.647, 6.894], [0.906, 3.328, 3.954], [0.885, 6.616, 6.089], [12.081, 9.172, 3.839], [10.076, 3.212, 0.609], [10.654, 10.055, 8.598], [10.798, 2.503, 5.75], [8.392, 0.439, 0.446], [1.415, 1.252, 6.745]], "S": [[0.176, 9.971, 9.081], [5.85, 7.118, 7.529], [1.736, 5.363, 11.513], [4.335, 7.211, 11.049], [11.818, 2.004, 3.809], [5.887, 1.247, 8.01], [9.603, 11.331, 10.345], [7.55, 11.118, 0.757], [2.144, 10.227, 1.985], [10.387, 7.95, 4.719], [5.668, 11.043, 9.703], [2.468, 1.279, 8.831], [10.851, 11.281, 6.704], [6.885, 1.161, 11.505], [2.28, 3.26, 9.326], [5.608, 3.852, 1.356], [1.235, 1.692, 12.312], [9.153, 1.701, 9.045], [2.717, 11.392, 11.093], [6.108, 3.982, 5.563], [12.305, 11.211, 12.637], [8.819, 1.289, 5.592], [9.504, 8.219, 8.132], [0.135, 6.08, 8.083], [2.326, 2.998, 5.677], [11.559, 11.283, 3.417], [6.936, 4.313, 9.028], [2.415, 6.925, 10.359], [3.156, 6.185, 5.536], [12.565, 7.928, 1.971], [5.301, 8.871, 4.108], [11.838, 4.591, 1.089], [1.864, 11.968, 5.949], [5.843, 12.409, 4.549], [11.317, 7.516, 11.358], [8.51, 6.131, 2.325], [7.571, 10.927, 7.102], [3.528, 6.574, 1.526], [0.996, 8.833, 5.458], [2.182, 3.501, 2.133], [11.345, 3.845, 10.305], [7.715, 8.135, 11.441], [7.938, 8.039, 2.436], [10.466, 1.108, 12.724], [7.664, 1.606, 2.344], [12.449, 5.235, 4.608], [8.526, 4.389, 12.208], [5.097, 5.825, 2.45], [4.312, 0.533, 1.464], [7.337, 8.548, 4.385], [9.066, 2.979, 2.709], [9.641, 4.315, 6.476], [4.605, 3.824, 12.361], [12.127, 1.932, 7.541], [4.219, 8.07, 0.194]], "Sb": [[0.605, 12.17, 2.035], [1.505, 9.611, 12.422], [7.731, 2.949, 7.127], [7.475, 12.511, 9.474], [9.341, 6.785, 10.067], [3.658, 1.337, 11.982], [11.01, 6.402, 2.923], [8.163, 11.708, 4.811], [4.153, 2.413, 3.023], [5.232, 11.765, 6.911], [4.667, 4.94, 7.317], [9.229, 9.751, 12.363], [0.612, 12.669, 10.647], [4.177, 8.336, 6.292]]}}, "run_times": ["a learned potential's quench at 0.5 K/ps in LAMMPS, 4 melts to a run, 4 runs (400 atoms): 7,440 to 7,480 s each on 4 vCPUs (AMD EPYC).", "a learned potential's quench of 6 small cells in LAMMPS (81 atoms): 302 s on 4 vCPUs (AMD EPYC).", "r²SCAN-D3 relaxation, 6 runs (81 atoms): 121 to 287 s each on 16 vCPUs (AMD EPYC, Intel Xeon).", "r²SCAN-D3 single point, 6 runs (81 atoms): 6 to 24 s each on 16 vCPUs (AMD EPYC, Intel Xeon).", "HSE06 single point, 6 runs (81 atoms): 19 to 46 s each on 16 vCPUs (AMD EPYC, Intel Xeon)."]}